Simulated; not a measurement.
{"formula": "Co2VS3", "space_group": "P2_1/m", "property": "refractive index and optical absorption", "method": {"name": "r²SCAN+rVV10 by independent particles, moved to HSE06's gap, without excitons, local fields, phonons or spin–orbit coupling", "program": "dft", "known_error": "We have no test on magnets, and in our tests on 54 other crystals with direct gaps over 1.2 eV, it missed the refractive index measured below the gap by 3% on average."}, "notes": ["HSE06 can open a false gap in a magnetic chalcogenide, pnictide or intermetallic compound of V, Cr, Fe, Co or Ni that is really a metal, or make a real gap far too wide: in one of our tests three times the measured one.", "The onsets share the error of HSE06's gap. In our tests on 44 magnetic insulators of 3d metals, HSE06 missed the measured gap, mostly an edge of absorption, by 0.7 eV on average, and was usually too wide.", "The remaining notes are on the crystal's structure and ground state.", "r²SCAN's large moments can open a gap in a chalcogenide or pnictide of Fe, Co or Ni that is really a metal, as FeSe is, though a real gap may also be over twice as wide.", "r²SCAN+rVV10 can choose the wrong magnetic order, or give one to a crystal that really has none.", "r²SCAN puts the magnetic metals Cr, Fe and Co too low in energy beside many of their compounds, so this crystal's energy above the hull may be too high."], "caution": "Some of these results are doubtful; see the notes after them.", "values": {"refractive_index_at_long_wavelengths": 3.92, "electronic_permittivity": 15.4, "refractive_index_at_589_nm": 3.67, "refractive_index_at_589_nm_by_polarisation": {"at 24° from c": 3.81, "at 15° from a": 3.56, "along b": 3.82}, "birefringence_at_long_wavelengths": 1.715, "birefringence_at_589_nm": 0.263, "abbe_number": null, "onset_of_direct_absorption_at_1_per_μm_eV": 0.98, "onset_above_band_gap_eV": 0.09, "onset_of_direct_absorption_at_10_per_μm_eV": 1.39, "direct_absorption_at_589_nm_per_μm": 47, "efficiency_of_an_ideal_solar_cell_0.5_μm_thick_by_direct_absorption_percent": 27.0}, "structure": {"cell": {"a": 6.545, "b": 3.435, "c": 9.134, "beta": 98.65}, "sites": [["Co", "2e", 0.0592, 0.25, 0.426], ["Co", "2e", 0.6285, 0.25, 0.0797], ["V", "2e", 0.2189, 0.25, 0.705], ["S", "2e", 0.5462, 0.25, 0.8327], ["S", "2e", 0.7261, 0.25, 0.4829], ["S", "2e", 0.9571, 0.25, 0.1797]], "relaxed_in": "r²SCAN+rVV10", "starting_structure": "a guess, made by putting other elements into a known structure and scaling its cell"}, "ground_state": {"method": "r²SCAN+rVV10", "program": "dft", "energy_above_hull_meV_per_atom": 139, "magnetic_order": "antiferromagnetic"}, "notes_on_the_results": {"notes": ["Every transition is moved up by 0.73 eV, which makes the least direct gap 0.98 eV, as in HSE06. The band gap in HSE06 is 0.89 eV, and without phonons nothing is absorbed between the two.", "The transition across r²SCAN+rVV10's least direct gap is weak: its Kane energy 2|p|²/m is 0.10 eV, as a mean over polarisations. The first transition at that point whose mean Kane energy is 1 eV or more lies 1.21 eV higher.", "Some polarisation reaches 1 per μm at 0.98 eV, and at 1.39 eV all of them do, a spread of 0.41 eV. The first polarisation lies at 40° from c and the last at 26° from a, 85° apart.", "Up to 8 eV, the mean ε₂, smoothed, has a peak of 20 at 1.8 eV.", "Light of 589 nm lies above the direct gap, so the index there is the real part of a complex one, which we haven't tested and which can change fast with the wavelength. The mean index doesn't rise from 656 nm to 486, where it is 3.97 and 3.35, so it has no Abbe number.", "Sunlight (AM1.5G) offers 52.1 mA/cm² above the band gap of 0.89 eV, of which a film 500 nm thick on a mirror, with no reflection at its front, absorbs 48.8 by direct transitions. With only the radiative loss of a perfect absorber with that gap, a film's efficiency would be 27.0%. That is as uncertain as the absorption near the edge.", "The shift exceeds the gap that it corrects, so the strength of the absorption near the edge is uncertain. Where that absorption is strong, the index is uncertain too, even at long wavelengths. In a magnet one shift for all transitions is crude, and those within an ion's own shell, which colour many such crystals, are missing. Local fields would lower the index and the absorption most for light polarised perpendicular to its layers. In our tests on four layered semiconductors, that index less the one within the layers was 0.2 to 0.6 too high, so a large birefringence may be half the real one, and a small one many times too small or of the wrong sign.", "The remaining notes are on the crystal's structure and ground state.", "Against the structure on which the magnetic orders were first compared, the lowest one's relaxation strains the crystal by up to 1.5% and shifts atoms by up to 0.08 Å."]}, "run_times": {"this_property": ["HSE06 single point with band energies (24 atoms, 24 k-points, bands at 11 k-points, spin-polarised): 2.6 min on 16 vCPUs (AMD EPYC).", "PBEsol+U single point, 6 runs (24 atoms, 10 k-points, spin-polarised): 14 to 22 s each on 4 vCPUs (AMD EPYC), summing to 1.9 min.", "PBEsol+U search for the lowest filling of the orbitals (24 atoms, 10 k-points, spin-polarised, light settings): 13 min on 4 vCPUs (AMD EPYC).", "HSE06 single point with band energies, 2 runs (24 atoms, 24 k-points, spin-polarised): 36 min (bands at 11 k-points) and 47 min (bands at 8 k-points) on 16 vCPUs (AMD EPYC).", "r²SCAN+rVV10 single point with independent-particle optics, 2 runs (24 atoms, 96 k-points, spin-polarised): 74 s (1 k-point for the optics, 89 empty bands) and 34 min (142 empty bands) on 16 vCPUs (AMD EPYC).", "Together these used 33 vCPU-hours."]}}